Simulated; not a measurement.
{"formula": "Ba2B10O17", "space_group": "P-1", "property": "relaxed structure and ground state", "method": {"name": "B3LYP", "program": "dft", "in_general": "The crystal is relaxed with density functional theory in a plane-wave PAW code, using B3LYP, a hybrid functional that was fitted to molecules, with a fifth of exact exchange, with spin. DFT starts from a learned potential's guess (PET-MAD or PET-OMat) where that lies near the starting structure, and from the starting structure too where the guess goes far. A few collinear magnetic orders are tried wherever a moment survives, and the relaxation keeps the starting symmetry unless such an order lowers it. All this is at 0 K, for perfectly ordered crystals, without zero-point energy, spin–orbit coupling, a Hubbard U or long-range dispersion forces. Here r²SCAN relaxes each crystal first and searches its magnetic orders. B3LYP then relaxes it again on a coarser k-mesh, and its energy is corrected to the usual mesh by the change that r²SCAN shows between the two. In HSE06, where we tested it, that leaves an error of about 2 meV per atom in an insulator, and up to 20 in a metal. Where both functionals give a crystal no moments and a gap of over 0.15 eV, and r²SCAN shows that the coarser mesh displaces its structure, that is corrected in the same way."}, "structure": {"cell": {"a": 6.798, "b": 10.176, "c": 10.296, "alpha": 75.04, "beta": 82.41, "gamma": 71.97}, "sites": [["Ba", "2i", 0.2358, 0.4827, 0.2102], ["Ba", "2i", 0.2426, 0.0236, 0.2813], ["B", "2i", 0.0138, 0.767, 0.4771], ["B", "2i", 0.1348, 0.2481, 0.9804], ["B", "2i", 0.2225, 0.7121, 0.8838], ["B", "2i", 0.236, 0.5025, 0.5341], ["B", "2i", 0.2459, 0.108, 0.6955], ["B", "2i", 0.2819, 0.991, 0.9498], ["B", "2i", 0.2728, 0.7948, 0.6292], ["B", "2i", 0.3004, 0.3881, 0.7861], ["B", "2i", 0.3551, 0.2455, 0.4776], ["B", "2i", 0.5134, 0.7291, 0.0055], ["O", "2i", 0.0509, 0.1367, 0.6574], ["O", "2i", 0.0801, 0.6794, 0.9817], ["O", "2i", 0.1558, 0.095, 0.0085], ["O", "2i", 0.1241, 0.6249, 0.4544], ["O", "2i", 0.1593, 0.3144, 0.8353], ["O", "2i", 0.1613, 0.7735, 0.7535], ["O", "2i", 0.1688, 0.2316, 0.4302], ["O", "2i", 0.1621, 0.8279, 0.5181], ["O", "2i", 0.2576, 0.4919, 0.6683], ["O", "2i", 0.2821, 0.2691, 0.057], ["O", "2i", 0.3194, 0.0108, 0.8125], ["O", "2i", 0.3795, 0.8656, 0.0319], ["O", "2i", 0.3332, 0.3954, 0.4717], ["O", "2i", 0.3959, 0.1571, 0.6135], ["O", "2i", 0.423, 0.6758, 0.9151], ["O", "2i", 0.4735, 0.7947, 0.6222], ["O", "2i", 0.4636, 0.3732, 0.8575]], "relaxed_in": "B3LYP", "starting_structure": "a measured one from the Crystallography Open Database", "before_relaxation": {"space_group": "P-1", "cell": {"a": 6.713, "b": 9.87, "c": 10, "alpha": 76.86, "beta": 83.2, "gamma": 73.33}, "sites": [["Ba", "2i", 0.2269, 0.4766, 0.2026], ["Ba", "2i", 0.2517, 0.0198, 0.2783], ["B", "2i", 0.0182, 0.7677, 0.4733], ["B", "2i", 0.1418, 0.2532, 0.9828], ["B", "2i", 0.2059, 0.7041, 0.8825], ["B", "2i", 0.2378, 0.5043, 0.5288], ["B", "2i", 0.2439, 0.1106, 0.6989], ["B", "2i", 0.2587, 0.995, 0.9553], ["B", "2i", 0.2772, 0.8027, 0.6299], ["B", "2i", 0.3035, 0.3872, 0.7813], ["B", "2i", 0.3543, 0.2433, 0.4757], ["B", "2i", 0.487, 0.7331, 0.0173], ["O", "2i", 0.0475, 0.135, 0.6623], ["O", "2i", 0.0517, 0.6559, 0.9628], ["O", "2i", 0.123, 0.1037, 0.0101], ["O", "2i", 0.1233, 0.6236, 0.4456], ["O", "2i", 0.1565, 0.3162, 0.8349], ["O", "2i", 0.157, 0.7825, 0.7529], ["O", "2i", 0.1627, 0.2303, 0.429], ["O", "2i", 0.1735, 0.8308, 0.5133], ["O", "2i", 0.248, 0.4976, 0.6664], ["O", "2i", 0.3154, 0.2558, 0.0539], ["O", "2i", 0.3202, 0.0135, 0.8183], ["O", "2i", 0.3457, 0.8702, 0.0435], ["O", "2i", 0.3471, 0.3961, 0.4653], ["O", "2i", 0.3942, 0.1611, 0.6153], ["O", "2i", 0.3974, 0.6653, 0.9311], ["O", "2i", 0.4782, 0.8061, 0.6269], ["O", "2i", 0.4793, 0.3664, 0.8446]]}}, "values": {"volume_Å3_per_atom": 11.26, "density_g_per_cm3": 3.33, "formation_energy_eV_per_atom": -2.817, "band_gap_eV": 7.65, "least_direct_gap_eV": 7.69, "magnetic_order": "none"}, "measured": ["Measured at an unlisted temperature: a = 6.713 Å, b = 9.870 Å, c = 10.000 Å, α = 76.86°, β = 83.20° and γ = 73.33° (Liu et al., Dalton Transactions, 2014; COD 7031260). The relaxed volume is 5.9% larger. In the measured cell, the relaxed fractional coordinates put the farthest atom 0.42 Å from its measured place."], "notes_on_the_results": {"notes": ["Relaxed Ba₂B₁₀O₁₇: space group P-1, 58 atoms in the primitive cell, 11.26 Å³ per atom, 3.33 g/cm³", "Neighbours: Ba1 has 10 O at 2.71 to 3.38 Å [1 more O at 3.49 Å]. Ba2 has 9 O at 2.73 to 3.26 Å [2 more O at 3.41 to 3.43 Å]. B1, B2, B9 and B10 have 4 O at 1.45 to 1.52 Å. B3, B4, B5, B6, B7 and B8 have 3 O at 1.35 to 1.40 Å. O1, O2, O3, O5, O6, O8, O11, O13, O14, O15 and O17 have 2 B at 1.35 to 1.52 Å (118 to 143° apart) and 1 Ba at 2.71 to 2.95 Å. O4, O9, O12 and O16 have 2 B at 1.36 to 1.48 Å (130 to 139° apart) and 1 Ba at 3.11 to 3.38 Å. O7 and O10 have 2 B at 1.45 to 1.47 Å (119° apart) and 2 Ba at 2.81 to 3.05 Å. The shortest Ba–B distance is 3.16 Å.", "Formation energy: −2.817 eV per atom, from bcc Ba (space group Im-3m), α-rhombohedral B (space group R-3m) and O₂ molecules.", "Magnetism: no moments.", "r²SCAN had relaxed the crystal to 10.79 Å³ per atom.", "Band gap (B3LYP): 7.65 eV, indirect, from the zone-boundary point k = (0.5, 0, 0) to Γ. The least direct gap is 7.69 eV, at Γ. On this structure r²SCAN's gap is 6.18 eV, and its least direct gap is 6.22 eV. Here k is in the reciprocal axes of the conventional cell."]}, "run_times": {"this_calculation": ["The learned potential PET-MAD, first guess at the structure, which DFT may not use (58 atoms): 33 s on 4 vCPUs (AMD EPYC).", "r²SCAN single point, 4 runs (58 atoms): from 8 s (8 k-points) to 30 s (72 k-points) on 16 vCPUs (AMD EPYC), summing to 86 s.", "r²SCAN relaxation (58 atoms, 18 k-points, 8 steps): 24 s on 16 vCPUs (AMD EPYC).", "B3LYP relaxation (58 atoms, 8 k-points, 7 steps): 3.4 min on 16 vCPUs (AMD EPYC).", "r²SCAN single point with band energies, 2 runs (58 atoms, 18 k-points): 23 s (bands at 29 k-points) and 30 s (bands at 77 k-points) on 16 vCPUs (AMD EPYC).", "B3LYP single point with band energies (58 atoms, 12 k-points, bands at 1 k-point): 29 s on 32 vCPUs (AMD EPYC).", "Together these used 1.9 vCPU-hours."]}}